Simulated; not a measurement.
{"formula": "PbVO2(SeO3)F", "space_group": "Pbca", "property": "the gap in a hybrid whose share of exact exchange follows the crystal's screening", "method": {"name": "a dielectric-dependent hybrid, starting from the crystal as relaxed in r²SCAN", "program": "dft", "run_in": "DD-r²SCANH with spin–orbit coupling", "in_general": "DD-r²SCANH is r²SCAN with a share 1/ε∞ of exact exchange at every range. Elements beyond Ni bring spin–orbit coupling, except beside some lanthanides. Zero-point motion, narrowing wide gaps by up to 1 eV, is omitted. Allowing for both, over 39 solids (Riemelmoser et al., 2026, Nat. Commun. 17, 8323) its mean error was 0.1 eV for gaps under 4.5 eV and 0.4 above. HSE06 rivals it only below 2 eV. The DFT code gives the permittivity and the levels, and our own scripts find the band edges among them.", "caveats": ["This hybrid has no fitted number, but its authors chose r²SCAN as its base by agreement with measured band gaps, and this crystal may have been among those compared."]}, "notes": ["The DFT code calculated the crystal as relaxed in r²SCAN, with no atom moved, in the dielectric-dependent hybrid DD-r²SCANH, which here is r²SCAN with 24.5% exact exchange at every range."], "values": {"band_gap_by_DD-r²SCANH_in_eV": 4.88, "excess_of_the_least_direct_gap_over_the_band_gap_by_DD-r²SCANH_in_eV": 0, "electronic_permittivity_by_r²SCAN": 4.08}, "structure": {"cell": {"a": 8.159, "b": 12.974, "c": 9.848}, "sites": [["Pb", "8c", 0.1463, 0.1744, 0.2387], ["V", "8c", 0.0821, 0.5969, 0.9492], ["Se", "8c", 0.1733, 0.5884, 0.5517], ["O", "8c", 0.0463, 0.016, 0.3732], ["O", "8c", 0.1323, 0.6074, 0.3873], ["O", "8c", 0.139, 0.1515, 0.5669], ["O", "8c", 0.1766, 0.6676, 0.8386], ["O", "8c", 0.2313, 0.0409, 0.055], ["F", "8c", 0.0974, 0.7011, 0.0999]], "relaxed_in": "r²SCAN", "starting_structure": "a measured one from the Crystallography Open Database"}, "notes_on_the_results": {"notes": ["That share is the inverse of the electronic permittivity, which by perturbation theory in r²SCAN is 4.08, the mean of the principal values 3.84, 4.04 and 4.37.", "Band gap in DD-r²SCANH, with spin–orbit coupling: 4.88 eV, direct, at Γ. Without the coupling the band gap is 4.93 eV."]}, "run_times": {"this_calculation": ["r²SCAN DFPT permittivity and Born charges with their ground state (72 atoms, 12 k-points, further k-points of its own for the field's response): 96 s on 16 vCPUs (Intel Xeon).", "r²SCAN-based global hybrid single point with band energies (72 atoms, 4 k-points, bands at 7 k-points): 6.2 min on 32 vCPUs (AMD EPYC).", "r²SCAN+SOC single point with band energies (72 atoms, 8 k-points, with a search for the band edges over many further k-points): 2.2 min on 16 vCPUs (Intel Xeon).", "r²SCAN-based global hybrid+SOC single point with band energies (72 atoms, 4 k-points, bands at 1 k-point): 53 min on 16 vCPUs (AMD EPYC).", "Together these used 19 vCPU-hours."]}}